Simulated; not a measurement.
{"formula": "Sc2Zr3Ni2", "space_group": "C2/m", "property": "plasma frequency and Fermi velocity", "method": {"name": "r²SCAN", "program": "The DFT code and BoltzTraP2 26.3.1", "known_error": "In our tests on 28 metals, its plasma frequencies missed the measured ones by 13% in the median and were mostly too high, most of all in the magnets Fe and FeSn, at 1.7 and 2.6 times the measured."}, "notes": ["BoltzTraP2 interpolated the bands from 3172 irreducible k-points. The sums over the Fermi surface are at 300 K, without spin–orbit coupling. The plasma frequency is Drude's, unscreened. All electrons are taken to have one mean free path λ, which isn't calculated. Correlations that make electrons heavier are left out."], "structure": {"cell": {"a": 11.09, "b": 3.299, "c": 8.179, "beta": 112.37}, "sites": [["Sc", "4i", 0.3433, 0, 0.1939], ["Zr", "2a", 0, 0, 0], ["Zr", "4i", 0.115, 0, 0.4383], ["Ni", "4i", 0.3408, 0, 0.7812]], "relaxed_in": "r²SCAN", "starting_structure": "a calculated one from the Alexandria database"}, "values": {"plasma_frequency_eV": 2.63, "rms_fermi_velocity_1e5_m_per_s": 2.24, "resistivity_times_mean_free_path_1e-16_ohm_m2": 17.7, "lowest_plasma_frequency_eV": 2.09, "highest_plasma_frequency_eV": 2.91, "resistivity_times_mean_free_path_along_best_axis_1e-16_ohm_m2": 14.7, "resistivity_times_mean_free_path_along_worst_axis_1e-16_ohm_m2": 26.9}, "ground_state": {"method": "r²SCAN", "program": "dft", "energy_above_hull_meV_per_atom": 66, "magnetic_order": "none"}, "notes_on_the_results": {"notes": ["The plasma frequency is 2.91 eV normal to the ab plane, 2.82 along b and 2.09 along a, with a root mean square of 2.63. On their own k-mesh, these sums have 1.05 states per eV and atom at the Fermi level.", "The resistivity times λ is 14.7 × 10⁻¹⁶ Ω m² at 2° from the normal to the ab plane, 15.5 along b and 26.9 at 2° from a, with a harmonic mean of 17.7."]}, "run_times": {"this_property": ["r²SCAN single point with band energies, 8 runs (7 atoms, 400 k-points): from 10 s (bands at 431 k-points) to 23 s (bands at 1,586 k-points) on 16 vCPUs (AMD EPYC), summing to 2.1 min.", "BoltzTraP2, band interpolation and Boltzmann transport, 3 runs (7 atoms, 7 bands): from 4 s (168 irreducible k-points) to 10 s (1,101 irreducible k-points) on 4 vCPUs (AMD EPYC), summing to 19 s.", "BoltzTraP2, band interpolation and Boltzmann transport (7 atoms, 7 bands, 3,172 irreducible k-points): 36 s on 32 vCPUs (AMD EPYC).", "Together these used 54 vCPU-minutes."]}}